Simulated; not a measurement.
{"material": "amorphous SiO₂/largely crystalline HfO₂ with an oxide layer of 50% Ta and 50% Y", "family": "dipole layers between amorphous silica and largely crystalline hafnia", "design": {"dopant": "Y", "codopant": "Ta", "share": 50}, "added_cations_1e14_per_cm2": {"Ta": 3.63, "Y": 3.63}, "method": "Learned potentials made this structure. NEP89 quenched the two films, and PET-MAD relaxed them, and then, with every mass set to 25 u, melted the middle of the stack at 5000 K, held it at 3200 K for 4.5 ps, cooled it to 1400 K in 9 ps and then to 100 K, and relaxed it. r²SCAN at 500 eV (PAW, Γ point, dipole correction) then relaxed it for up to 12 steps, towards 0.12 eV/Å. Atoms tagged 0 stayed where the potentials put them, and those tagged 2 moved as one body. The undoped stacks' and crystalline oxides' values were calculated beforehand in the DFT code, with the same PAW files. A threshold shift is the vacuum step of a blank, which is the same stack with a layer of HfO₂, less this stack's.", "check_against_measurements": "This method missed its check: for six elements, differences between mean shifts were 0.32 V off, where 0.25 was allowed and predicting no change gives 0.44. That supports a large change's direction, and not its size. The other quantities are unchecked. Measured with Y alone, in other stacks: −0.14 V for 0.1 nm of its oxide, and −0.22 V for 0.7 nm (Zheng et al., IEEE Transactions on Electron Devices, 2022).", "limits": "There is no silicon channel, gate metal or fixed charge, and the layer was put at the interface by hand. The potentials have no explicit long-range electrostatics. PET-MAD's energies favour large dipoles more than r²SCAN's do, so it probably exaggerates differences between layers. The slab's free faces can set its gap. The melt's height is fixed by an assumed volume for each oxide, which the added thickness mostly repeats.", "note": "This is one small glass. Its step scatters from glass to glass by 0.6 to 1.2 V, depending on the layer, so only the mean of many is a prediction. A state's shares are as the DFT code divides it among the atoms, and another division would give other shares.", "zero_of_the_shifts": "The blank only adds HfO₂ to HfO₂, which should shift nothing, yet its vacuum step lies 0.26 ± 0.05 V from that of the stack with no layer, for an unknown cause. So the zero of these shifts is unsure by about that much, and those from the blank were mostly more negative than the measured ones. This layer's mean shift is negative from the blank and positive from the stack with no layer, so the calculation doesn't show which way it moves a threshold.", "threshold_shift_of_all_cells_V": {"mean": -0.255, "standard_error": 0.076, "cells": 125, "mean_from_the_stack_with_no_layer": 0.014}, "r2SCAN": {"vacuum_step_hafnia_less_silica_eV": 0.082, "slab_gap_eV": 3.046, "highest_filled_state_shares": {"Si": 0.0, "O": 0.95, "Hf": 0.05, "Y": 0.0, "Ta": 0.0}, "lowest_empty_state_shares": {"Si": 0.03, "O": 0.35, "Hf": 0.0, "Y": 0.01, "Ta": 0.61}, "threshold_shift_V": -1.323, "largest_force_left_eV_per_angstrom": 0.112, "dopants": {"Ta": {"effective_coordination_number": 4.76, "oxygen_bond_angstrom": 1.924, "share_of_its_oxygens_on_Si": 0.21, "share_of_its_oxygens_on_Hf": 0.58}, "Y": {"effective_coordination_number": 5.22, "oxygen_bond_angstrom": 2.278, "share_of_its_oxygens_on_Si": 0.37, "share_of_its_oxygens_on_Hf": 0.53}}, "Si_O_Si_bridges": 42, "oxygens_on_one_Si": 12, "O_O_bonds": 0}, "structure_from_the_learned_potentials": {"cell_angstrom": [10.5, 10.5, 30.0], "elements": "Si Si O O O O Si Si O Si Si Si O O Si O O O O O Si Si Si O Si Si O O Si Si O Si O O O O O Si Si O O O O O O O O O O O Si O Si O O O Si O O O Si O O O O O O O O Si Si O O O O O Hf Hf Hf O O O Hf O O O O O Hf O Hf O Hf O O O O Hf O O Hf O Hf Hf Hf O O Hf Hf O Hf O O O O O Hf O O O O O Hf Hf Hf O Hf O Hf O O O O O O Hf O O O O O Hf O Hf O O Y Ta O O O Ta O O O O Y O O O O O O Y Y Ta Ta O", "tags": "111011101000100000101010100111110001000011100110010010100101111001100101112111111212122221212121122212221112112222121112212121122211112222221121111111111111111111111111", "positions_angstrom": [[1.485, 0.415, 12.311], [8.093, 1.089, 9.429], [2.258, 5.864, 9.883], [2.651, 1.291, 7.466], [1.26, 1.974, 12.175], [2.366, 10.415, 13.544], [4.058, 7.658, 12.65], [8.625, 1.405, 6.357], [9.338, 8.495, 11.184], [2.862, 2.906, 7.397], [1.826, 6.92, 8.75], [10.411, 3.842, 6.307], [2.705, 7.555, 13.435], [6.499, 3.457, 7.63], [7.624, 4.631, 7.674], [4.256, 3.054, 6.475], [7.015, 5.874, 6.85], [8.949, 10.359, 5.934], [5.274, 8.63, 13.304], [7.37, 8.236, 5.809], [9.219, 10.017, 11.714], [3.783, 0.12, 7.504], [2.336, 4.265, 10.074], [3.461, 9.398, 6.473], [9.203, 7.199, 12.163], [7.291, 8.768, 9.015], [8.755, 1.414, 8.0], [10.104, 6.096, 11.415], [10.419, 4.509, 11.494], [7.658, 3.908, 10.521], [7.65, 6.732, 12.32], [3.106, 4.196, 17.167], [2.096, 7.242, 5.604], [6.136, 8.044, 8.125], [7.091, 1.838, 5.871], [2.981, 2.829, 13.957], [9.135, 4.276, 7.22], [0.604, 6.722, 6.091], [6.324, 7.329, 6.661], [3.176, 3.6, 8.855], [7.783, 10.126, 12.502], [0.024, 10.211, 12.672], [7.344, 2.386, 10.035], [7.843, 4.937, 9.238], [9.776, 2.42, 5.725], [6.789, 8.351, 10.509], [1.685, 8.328, 9.543], [1.421, 3.504, 6.89], [3.222, 7.095, 7.926], [8.98, 3.786, 11.454], [3.409, 7.758, 6.448], [8.639, 8.682, 8.056], [6.428, 5.682, 12.568], [4.869, 7.239, 5.94], [3.94, 8.516, 11.18], [10.0, 7.893, 5.826], [8.78, 8.806, 6.407], [2.053, 10.409, 10.9], [7.026, 10.352, 9.263], [6.493, 4.479, 11.489], [2.098, 3.269, 12.721], [4.308, 4.179, 16.142], [0.735, 3.927, 10.198], [5.224, 0.85, 7.279], [3.758, 9.966, 8.965], [0.83, 4.322, 12.836], [3.018, 3.841, 11.477], [0.204, 5.249, 5.47], [0.657, 6.54, 7.708], [2.873, 9.273, 10.13], [5.748, 2.313, 6.758], [9.226, 0.57, 10.491], [6.141, 4.251, 18.766], [3.754, 2.483, 20.712], [7.918, 2.506, 24.524], [9.669, 7.589, 13.67], [7.563, 2.6, 19.039], [4.911, 4.196, 20.391], [3.643, 9.791, 17.797], [8.483, 4.663, 19.667], [2.282, 5.558, 16.922], [2.668, 6.011, 24.518], [5.25, 7.929, 20.3], [10.359, 2.509, 24.467], [1.037, 2.537, 20.853], [7.92, 6.005, 24.519], [2.661, 9.51, 24.522], [10.313, 7.762, 22.51], [9.064, 7.758, 24.097], [0.198, 7.199, 16.106], [6.477, 9.506, 22.997], [3.834, 9.489, 20.308], [9.065, 0.755, 24.099], [1.006, 5.878, 20.914], [7.59, 4.253, 22.707], [4.927, 6.298, 12.423], [3.736, 1.052, 18.688], [3.811, 0.757, 24.097], [5.064, 0.756, 22.512], [7.593, 0.754, 22.711], [10.282, 4.226, 20.46], [5.064, 7.755, 22.51], [3.812, 7.759, 24.094], [3.814, 4.258, 24.099], [4.947, 0.693, 20.409], [1.996, 8.786, 18.263], [3.52, 4.147, 18.771], [1.228, 6.011, 22.991], [2.332, 2.448, 19.216], [0.372, 7.024, 18.738], [6.478, 6.005, 22.996], [7.592, 7.757, 22.709], [5.064, 4.256, 22.514], [10.315, 0.757, 22.511], [9.105, 2.249, 20.244], [10.36, 6.01, 24.464], [1.791, 7.67, 20.09], [0.88, 1.068, 18.666], [3.58, 6.833, 19.97], [2.342, 7.761, 22.703], [2.343, 0.76, 22.706], [1.045, 9.49, 20.86], [6.477, 2.503, 22.997], [6.15, 4.234, 15.723], [1.225, 9.511, 22.992], [6.292, 2.657, 20.791], [10.315, 0.558, 20.28], [10.356, 9.511, 24.466], [1.228, 2.509, 22.994], [2.666, 2.51, 24.523], [6.147, 2.287, 14.904], [6.343, 9.608, 20.88], [9.277, 9.714, 19.146], [6.06, 5.949, 20.75], [5.102, 9.506, 24.465], [9.065, 4.254, 24.094], [5.108, 2.506, 24.471], [5.11, 6.01, 24.47], [7.913, 9.506, 24.53], [2.342, 4.259, 22.707], [5.349, 8.858, 18.266], [7.309, 9.582, 18.212], [10.314, 4.255, 22.509], [10.474, 8.763, 17.627], [0.565, 9.992, 16.15], [6.595, 5.998, 16.769], [8.436, 6.942, 15.555], [0.394, 5.477, 17.239], [6.482, 0.886, 18.945], [8.534, 8.569, 16.89], [6.754, 5.258, 14.111], [6.072, 9.572, 11.881], [0.711, 4.137, 18.709], [3.719, 10.319, 15.96], [8.727, 1.365, 17.614], [7.2, 7.599, 19.163], [1.094, 8.663, 14.436], [8.909, 5.861, 17.474], [10.417, 4.106, 16.131], [5.137, 0.594, 12.101], [7.427, 3.246, 16.912], [6.81, 10.354, 16.343], [9.154, 1.451, 14.964], [4.199, 1.062, 14.282], [0.268, 1.776, 16.533], [7.637, 1.474, 15.947], [7.343, 5.827, 18.585], [2.272, 2.793, 17.074]]}, "structure_after_r2SCAN": {"cell_angstrom": [10.5, 10.5, 30.0], "elements": "Si Si O O O O Si Si O Si Si Si O O Si O O O O O Si Si Si O Si Si O O Si Si O Si O O O O O Si Si O O O O O O O O O O O Si O Si O O O Si O O O Si O O O O O O O O Si Si O O O O O Hf Hf Hf O O O Hf O O O O O Hf O Hf O Hf O O O O Hf O O Hf O Hf Hf Hf O O Hf Hf O Hf O O O O O Hf O O O O O Hf Hf Hf O Hf O Hf O O O O O O Hf O O O O O Hf O Hf O O Y Ta O O O Ta O O O O Y O O O O O O Y Y Ta Ta O", "tags": "111011101000100000101010100111110001000011100110010010100101111001100101112111111212122221212121122212221112112222121112212121122211112222221121111111111111111111111111", "positions_angstrom": [[1.501, 0.393, 12.293], [8.107, 1.071, 9.428], [2.255, 5.851, 9.869], [2.651, 1.291, 7.466], [1.226, 1.947, 12.157], [2.385, 10.39, 13.513], [4.107, 7.606, 12.598], [8.625, 1.405, 6.357], [9.34, 8.465, 11.075], [2.862, 2.906, 7.397], [1.826, 6.92, 8.75], [10.411, 3.842, 6.307], [2.753, 7.475, 13.36], [6.499, 3.457, 7.63], [7.624, 4.631, 7.674], [4.256, 3.054, 6.475], [7.015, 5.874, 6.85], [8.949, 10.359, 5.934], [5.305, 8.577, 13.278], [7.37, 8.236, 5.809], [9.239, 9.968, 11.672], [3.783, 0.12, 7.504], [2.333, 4.253, 10.069], [3.461, 9.398, 6.473], [9.219, 7.144, 12.024], [7.291, 8.768, 9.015], [8.755, 1.414, 8.0], [10.154, 6.073, 11.271], [10.426, 4.484, 11.434], [7.658, 3.881, 10.5], [7.686, 6.624, 12.122], [3.208, 4.02, 16.98], [2.096, 7.242, 5.604], [6.136, 8.044, 8.125], [7.091, 1.838, 5.871], [2.954, 2.771, 13.925], [9.135, 4.276, 7.22], [0.604, 6.722, 6.091], [6.324, 7.329, 6.661], [3.176, 3.6, 8.855], [7.819, 10.073, 12.48], [0.062, 10.124, 12.598], [7.355, 2.366, 10.009], [7.843, 4.937, 9.238], [9.776, 2.42, 5.725], [6.778, 8.347, 10.495], [1.69, 8.324, 9.544], [1.421, 3.504, 6.89], [3.222, 7.095, 7.926], [8.978, 3.782, 11.435], [3.409, 7.758, 6.448], [8.639, 8.682, 8.056], [6.462, 5.618, 12.485], [4.869, 7.239, 5.94], [3.968, 8.487, 11.142], [10.0, 7.893, 5.826], [8.78, 8.806, 6.407], [2.096, 10.416, 10.883], [7.026, 10.352, 9.263], [6.455, 4.381, 11.447], [2.074, 3.238, 12.704], [4.438, 4.014, 15.981], [0.74, 3.882, 10.147], [5.224, 0.85, 7.279], [3.758, 9.966, 8.965], [0.819, 4.31, 12.783], [3.002, 3.811, 11.465], [0.204, 5.249, 5.47], [0.657, 6.54, 7.708], [2.89, 9.26, 10.128], [5.748, 2.313, 6.758], [9.246, 0.545, 10.465], [6.257, 4.047, 18.57], [3.91, 2.284, 20.511], [8.086, 2.296, 24.307], [9.667, 7.508, 13.533], [7.728, 2.426, 18.857], [5.03, 4.004, 20.189], [3.769, 9.563, 17.658], [8.629, 4.443, 19.485], [2.374, 5.367, 16.71], [2.836, 5.8, 24.301], [5.405, 7.728, 20.094], [10.528, 2.299, 24.25], [1.208, 2.328, 20.638], [8.088, 5.794, 24.302], [2.83, 9.3, 24.305], [10.482, 7.551, 22.293], [9.233, 7.548, 23.88], [0.282, 7.019, 15.933], [6.646, 9.296, 22.78], [4.009, 9.3, 20.074], [9.234, 0.545, 23.882], [1.178, 5.642, 20.696], [7.759, 4.042, 22.49], [4.98, 6.262, 12.344], [3.918, 0.851, 18.484], [3.98, 0.547, 23.88], [5.232, 0.546, 22.295], [7.761, 0.543, 22.494], [10.438, 3.99, 20.251], [5.232, 7.545, 22.293], [3.98, 7.549, 23.877], [3.982, 4.048, 23.882], [5.129, 0.518, 20.197], [2.125, 8.546, 18.084], [3.623, 3.968, 18.582], [1.396, 5.801, 22.774], [2.504, 2.221, 19.008], [0.482, 6.81, 18.556], [6.646, 5.795, 22.779], [7.76, 7.547, 22.492], [5.232, 4.046, 22.297], [10.483, 0.547, 22.294], [9.271, 2.046, 20.049], [10.529, 5.8, 24.247], [1.931, 7.431, 19.898], [1.059, 0.837, 18.474], [3.743, 6.616, 19.788], [2.51, 7.551, 22.486], [2.511, 0.55, 22.489], [1.196, 9.274, 20.639], [6.645, 2.293, 22.78], [6.276, 4.093, 15.597], [1.394, 9.3, 22.775], [6.444, 2.461, 20.586], [10.483, 0.355, 20.089], [10.524, 9.3, 24.25], [1.397, 2.299, 22.777], [2.835, 2.3, 24.306], [6.262, 2.162, 14.756], [6.509, 9.41, 20.651], [9.404, 9.553, 18.954], [6.25, 5.732, 20.512], [5.271, 9.296, 24.248], [9.233, 4.044, 23.878], [5.277, 2.296, 24.254], [5.279, 5.8, 24.253], [8.081, 9.296, 24.313], [2.511, 4.049, 22.49], [5.494, 8.638, 18.051], [7.432, 9.386, 18.049], [10.483, 4.045, 22.292], [10.586, 8.55, 17.481], [0.65, 9.812, 16.016], [6.7, 5.838, 16.646], [8.506, 6.762, 15.424], [0.478, 5.264, 17.03], [6.651, 0.71, 18.744], [8.642, 8.384, 16.733], [6.847, 5.216, 14.014], [6.086, 9.552, 11.878], [0.811, 3.92, 18.474], [3.792, 10.15, 15.836], [8.9, 1.252, 17.412], [7.356, 7.412, 19.0], [1.107, 8.536, 14.319], [9.019, 5.66, 17.303], [10.532, 3.906, 15.906], [5.157, 0.568, 12.082], [7.57, 3.1, 16.741], [6.958, 10.223, 16.188], [9.293, 1.282, 14.77], [4.226, 1.03, 14.289], [0.403, 1.59, 16.361], [7.781, 1.333, 15.765], [7.463, 5.625, 18.46], [2.427, 2.589, 16.874]]}, "run_times": ["melt and quench of 2 cells with the learned potential PET-MAD, 64 runs (168 atoms): 2,266 to 6,217 s each on 4 vCPUs (AMD EPYC, Intel Xeon).", "r²SCAN relaxation, 128 runs (168 atoms): 132 to 744 s each on 16 vCPUs (AMD EPYC, Intel Xeon).", "HSE06 single point, 4 runs (168 atoms): 416 to 631 s each on 16 vCPUs (AMD EPYC)."]}